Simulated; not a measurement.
{"subject": "Diffusion of one Re adatom on Ag(111)", "series": ["Adatoms on Ag(111), in which the adatom changes", "Re adatoms on metals' close-packed faces, in which the substrate's metal changes"], "substrate": "The cell has Ag₆₄ and one adatom, in 11.53 × 11.53 Å at 60°, and is 22.6 Å high. It was cut from the fcc crystal (a = 4.077 Å in r²SCAN+rVV10), with close-packed rows along x, and its lowest 32 atoms are held. The clean slab was relaxed in each semilocal method, also from one random shake, which found nothing lower by over 0.02 eV. No other reconstruction was tried, whatever the real face does.", "method": {"r²SCAN+rVV10": "Plane-wave PAW in the DFT code, with a cutoff of 450 eV (the middle of a smooth one), 3 × 3 k-points centred on Γ, Gaussian smearing of 0.15 eV extrapolated to zero, and a dipole correction. Spin is collinear, with a free moment. Each site and saddle is converged to 0.03 eV/Å on DFT's own forces, and each saddle's DFT curvature along its path is negative or nearly zero, unless a doubt says otherwise. Forces had an SCF tolerance of 1e-6 eV an atom, which is looser than the default. Each energy had the default, and the program's search for lower electronic states.", "PBEsol": "Converged in the same way at its own lattice constant (-0.6%), with a cutoff of 420 eV. Its points began at r²SCAN+rVV10's, and it had no search of its own for other sites or paths.", "RPBE": "Converged in the same way at its own lattice constant (+3.3%), with a cutoff of 420 eV. Its points began at r²SCAN+rVV10's, and it had no search of its own for other sites or paths.", "search": "The learned potential PET-MAD-S v1.6.0 and then PET-OMat-S v1.0.0, corrected to this case's 15 r²SCAN+rVV10 points, proposed the structures. From 6 unlike places it found 2 sites and traced 1 path between sites, and 6 exchanges with one surface atom, of which DFT followed the lowest if it came within about 0.6 eV of the hops. Every energy here is DFT's, but which sites a saddle joins, and the stability of each point in other directions, rest on that corrected potential. An exchange that DFT didn't follow can still end far below the adatom's lowest site.", "left_out": "The energies have no zero-point or thermal part, and no spin–orbit coupling. The cell is neutral, and the surface has no defects but those named."}, "known_errors": ["Against 87 measured barriers on flat faces, mostly of metals, r²SCAN+rVV10's median error is 26% (0.08 eV), more often too high than too low, which misses our mark of 20%. Between cases that share an adatom or a substrate and differ by over 0.1 eV, it has the right order in 169 of 186 pairs, with a mean error of 47% of the mean difference. The measurements have errors too, and those of different laboratories sometimes differ severalfold. On the 67 that all three have, the median errors are 25% in r²SCAN+rVV10, 26% in PBEsol and 19% in RPBE.", "Against 26 measured adsorption energies of metal atoms, nearly all on metals, r²SCAN+rVV10's median error is 26% (0.53 eV; always guessing the measured median gives 15%), and it binds too strongly in 21. That misses our mark of 10%.", "A harder search from other starts, begun on another potential, was made for 24 random cases of this sort. It changed none of 31 barriers by over 0.03 eV, and 2 more had a value in only one of the searches. Rearranged structures are only met by chance, and it met one over 0.1 eV below the usual search's lowest in 1 of those cases. In one its lowest site was 1.6 eV (20%) higher.", "In 15 random cases on flat metals, two more layers with a finer k-mesh and more vacuum changed barriers by a mean of 0.01 eV (2% of their mean size) and at most 0.03 eV, and adsorption energies by a mean of 0.04 eV (1% or less of their mean size) and at most 0.14 eV. In 1 case the larger cell gave no barrier. In one more the two cells' lowest sites were unlike structures, 2.8 eV apart.", "In 11 random cases on flat metals, a wider cell changed barriers by a mean of 0.01 eV (3% of their mean size) and at most 0.07 eV, and adsorption energies by a mean of 0.04 eV (1% of their mean size) and at most 0.11 eV. In one more the two cells' lowest sites were unlike structures, 1.1 eV apart."], "meanings": "An adsorption energy is from the clean slab and the free atom, and is negative where the atom binds. A barrier for hopping is the highest saddle on the lowest route that was found from the adatom's lowest site to a copy of it, less that site's energy. A structure counts as rearranged, and not as a site, if an atom of the slab has left its place, or if the adatom lies over 2 Å below where it would touch the slab from above (by covalent radii).", "energies_eV": {"barrier for hopping, in the easiest direction": {"r²SCAN+rVV10": 0.05, "PBEsol": 0.048, "RPBE": 0.047}, "adsorption energy": {"r²SCAN+rVV10": -2.217, "PBEsol": -2.474, "RPBE": -1.442}}, "agreement_between_methods": ["The barrier for hopping spans 0.003 eV among these 3 methods, or 6% of their mean size.", "The adsorption energy spans 1.032 eV among these 3 methods, or 50% of their mean size.", "They agree on the sign of each energy that more than one of them gives."], "rates_per_second": {"about": "At 25, 100, 250 and 400 °C, for crossing one copy of that saddle from the site that its barrier counts from, by transition-state theory with no tunnelling or recrossing. Every method takes r²SCAN+rVV10's prefactors, which treat the adatom alone, on a held slab, as a quantum harmonic oscillator. The prefactors haven't been checked against measurements, and an error of 0.1 eV in a barrier changes a rate 49-fold at 25 °C and 5.6-fold at 400 °C.", "hopping, in the easiest direction": {"prefactor": "1.1e12, 1.1e12, 1.1e12, 1.1e12 (from vibrations of 1.5, 1.5 and 3.0 THz at the site, and 2.1 and 3.0 THz across the saddle)", "note": "The barrier is under 3 kT from 25 °C in r²SCAN+rVV10, PBEsol and RPBE. The motion is then no longer by separate hops, and the rate is only a scale.", "r²SCAN+rVV10": "1.5e11, 2.3e11, 3.5e11, 4.5e11", "PBEsol": "1.7e11, 2.4e11, 3.7e11, 4.7e11", "RPBE": "1.7e11, 2.5e11, 3.8e11, 4.8e11", "fastest_over_slowest": "1.1, 1.1, 1.1, 1.1"}}, "routes_in_r²SCAN+rVV10": {"barrier for hopping, in the easiest direction": "Routes of this height span the whole plane. On the corrected potential one of them has 2 moves, of 1.7 and 1.7 Å, and advances by (-1.4, 2.5) Å."}, "sites_and_saddles_in_r²SCAN+rVV10": {"lowest site": {"place": "an fcc hollow (above no atom of the second layer)", "nearest_neighbours_A": "2 Ag at 2.71, 1 Ag at 2.72", "height_over_the_clean_slab's_outermost_atom_A": 2.07, "most_displaced_atom_of_the_slab": "Ag, by 0.07 Å", "adatom's_Bader_charge_e": 0.22, "adatom's_Hirshfeld_moment_muB": 4.44, "cell's_moment_muB": 4.7, "change_in_the_work_function_eV": -0.34, "atoms_around_the_adatom_A": "Re 0.00 0.00 0.00; Ag 1.50 -0.87 -2.09; Ag 0.00 1.73 -2.09; Ag -1.50 -0.87 -2.09; Ag 2.87 1.66 -2.06; Ag -2.88 1.66 -2.05; Ag 0.00 -3.32 -2.06"}, "saddle of the hop": {"energy_over_the_lowest_site_eV": 0.05, "place": "a bridge", "nearest_neighbours_A": "2 Ag at 2.66, 1 Ag at 3.05, 1 Ag at 3.13", "height_over_the_clean_slab's_outermost_atom_A": 2.04, "most_displaced_atom_of_the_slab": "Ag, by 0.17 Å", "adatom's_Bader_charge_e": 0.21, "adatom's_Hirshfeld_moment_muB": 4.44, "cell's_moment_muB": 4.71, "change_in_the_work_function_eV": -0.34, "adatom's_rough_share_of_the_motion_along_the_path": 0.98, "atoms_around_the_adatom_A": "Re 0.00 0.00 0.00; Ag -1.59 0.05 -2.13; Ag 1.59 0.05 -2.13; Ag 0.00 -2.36 -1.93; Ag 0.00 2.45 -1.95; Ag -2.91 -2.47 -2.04; Ag 2.91 -2.47 -2.04"}, "other site 1": {"energy_over_the_lowest_site_eV": 0.016, "place": "an hcp hollow (above an atom of the second layer)", "nearest_neighbours_A": "1 Ag at 2.71, 2 Ag at 2.72", "height_over_the_clean_slab's_outermost_atom_A": 2.08, "most_displaced_atom_of_the_slab": "Ag, by 0.07 Å", "adatom's_Bader_charge_e": 0.23, "adatom's_Hirshfeld_moment_muB": 4.45, "cell's_moment_muB": 4.74, "change_in_the_work_function_eV": -0.35, "atoms_around_the_adatom_A": "Re 0.00 0.00 0.00; Ag -1.49 0.86 -2.10; Ag 1.50 0.86 -2.10; Ag 0.00 -1.73 -2.09; Ag 0.00 3.31 -2.06; Ag -2.87 -1.67 -2.06; Ag 2.88 -1.67 -2.06"}}, "clean_surface": {"work_function_eV": {"r²SCAN+rVV10": 4.53, "PBEsol": 4.61, "RPBE": 4.25}, "top_layer's_d_band_centre_from_the_Fermi_level_eV": {"r²SCAN+rVV10": {"Ag": -4.45}}}, "free_atom": {"moment_muB": {"r²SCAN+rVV10": 5.0, "PBEsol": 5.0, "RPBE": 5.0}}, "run_times": ["r²SCAN+rVV10 relaxation of a bulk metal in the DFT code (1 atoms): 8 s on 8 vCPUs (AMD EPYC).", "r²SCAN+rVV10 relaxation of a clean slab (64 atoms): 305 s on 16 vCPUs (AMD EPYC).", "search for sites and paths on the learned potential PET-MAD-S v1.6.0 (65 atoms): 211 s on 8 vCPUs (Intel Xeon).", "r²SCAN+rVV10 single points that steer the search in the DFT code, 6 runs (65 atoms): 11 to 15 s each on one H100.", "search for sites and paths on the learned potential PET-OMat-S v1.0.0, corrected to the DFT points so far, 3 runs (65 atoms): 95 to 247 s each on 8 vCPUs (AMD EPYC).", "r²SCAN+rVV10 points that settle a minimum, and its search for lower states, in the DFT code, 2 runs (65 atoms): 27 to 33 s each on one H100.", "r²SCAN+rVV10 points that settle a saddle, and its search for lower states, in the DFT code (65 atoms): 50 s on one H100.", "r²SCAN+rVV10 single point of a clean slab, with the search for lower states, in the DFT code (64 atoms): 282 s on 16 vCPUs (AMD EPYC).", "r²SCAN+rVV10 states of a free atom in the DFT code (1 atoms): 34 s on 8 vCPUs (AMD EPYC).", "r²SCAN+rVV10 single points for the adatom's vibrations in the DFT code, 2 runs (65 atoms): 38 to 39 s each on one H100.", "PBEsol relaxation of a bulk metal in the DFT code (1 atoms): 8 s on 8 vCPUs (AMD EPYC).", "PBEsol relaxation of a clean slab, 2 runs (64 atoms): 17 to 150 s each on 16 vCPUs (AMD EPYC).", "PBEsol single point of a clean slab, with the search for lower states, in the DFT code (64 atoms): 175 s on 16 vCPUs (AMD EPYC).", "PBEsol states of a free atom in the DFT code (1 atoms): 11 s on 8 vCPUs (AMD EPYC).", "PBEsol points that settle a minimum, and its search for lower states, in the DFT code, 2 runs (65 atoms): 25 to 37 s each on one H100.", "PBEsol points that settle a saddle, and its search for lower states, in the DFT code (65 atoms): 37 s on one H100.", "RPBE relaxation of a bulk metal in the DFT code (1 atoms): 8 s on 8 vCPUs (AMD EPYC).", "RPBE relaxation of a clean slab, 2 runs (64 atoms): 17 to 169 s each on 16 vCPUs (AMD EPYC).", "RPBE single point of a clean slab, with the search for lower states, in the DFT code (64 atoms): 179 s on 16 vCPUs (AMD EPYC).", "RPBE states of a free atom in the DFT code (1 atoms): 10 s on 8 vCPUs (AMD EPYC).", "RPBE points that settle a minimum, and its search for lower states, in the DFT code, 2 runs (65 atoms): 24 to 29 s each on one H100.", "RPBE points that settle a saddle, and its search for lower states, in the DFT code (65 atoms): 34 s on one H100."]}